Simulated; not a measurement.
{"formula": "Ti3Ta3Sn2", "space_group": "R32", "property": "magnetic ordering temperature, exchange couplings and magnons", "method": {"name": "r²SCAN linear response, with a classical Monte Carlo", "program": "The DFT code and UppASD 6.0.2"}, "notes": ["The spins are turned slightly, with all the electrons free to relax, and the energy is mapped on E = −Σ J e·e over pairs of unit vectors, so a positive J favours parallel spins.", "The model leaves out anisotropy, which can hold a collinear order against a small gain.", "The Curie–Weiss temperature is much rougher than an ordering temperature, and can have the wrong sign where couplings compete.", "A coupling's neighbours are the number of such pairs that an atom of its first site has, on average.", "The values leave out spin–orbit coupling."], "caution": "Some of these results are doubtful; see the notes after them.", "structure": {"cell": {"a": 7.398, "c": 9.222}, "sites": [["Ti", "9d", 0.7423, 0, 0], ["Ta", "9e", 0.2374, 0, 0.5], ["Sn", "6c", 0, 0, 0.2418]], "relaxed_in": "r²SCAN", "starting_structure": "a calculated one from the Open Quantum Materials Database"}, "values": {"curie_temperature_K": null, "mean_field_temperature_K": null, "curie_weiss_temperature_K": 84, "model_keeps_the_order": false, "magnon_bandwidth_meV": null, "mean_spins_with_what_they_induce_μB": {"Ti": 0.67}, "chief_couplings": [{"pair": "Ti–Ti", "distance_Å": 3.22, "neighbours": 2, "J_meV": 5.18}, {"pair": "Ti–Ti", "distance_Å": 3.3, "neighbours": 2, "J_meV": 4.67}, {"pair": "Ti–Ti", "distance_Å": 4.83, "neighbours": 4, "J_meV": 1.51}, {"pair": "Ti–Ti", "distance_Å": 4.95, "neighbours": 4, "J_meV": 1.91}, {"pair": "Ti–Ti", "distance_Å": 5.26, "neighbours": 2, "J_meV": -2.68}, {"pair": "Ti–Ti", "distance_Å": 5.26, "neighbours": 4, "J_meV": -0.41}, {"pair": "Ti–Ti", "distance_Å": 6.08, "neighbours": 2, "J_meV": 0.91}, {"pair": "Ti–Ti", "distance_Å": 10.52, "neighbours": 2, "J_meV": -1.68}, {"pair": "Ti–Ti", "distance_Å": 10.52, "neighbours": 4, "J_meV": 0.08}]}, "ground_state": {"method": "r²SCAN", "program": "dft", "energy_above_hull_meV_per_atom": 64, "magnetic_order": "ferromagnetic"}, "notes_on_the_results": {"notes": ["In this calculation it is a metal. The moment on Ta (0.14 μB) counts as induced, and not as a spin. Induced moments are by Hirshfeld's partitioning.", "All of one atom's couplings add up to: Ti +21.7 meV. The model fades them out between 12 and 24 Å, and each sum is of the faded ones, though the chief couplings are given whole. Couplings that aren't listed change these sums markedly.", "Cooled in UppASD, the model ends in a spiral with a period of about 28 Å, 0.72 meV per spin below this order. That gain is 6.2% of the cooled state's energy. In that state the Ti–Ti pairs at 3.22 Å that are parallel in this order have a mean cosine of +0.77, and the Ti–Ti pairs at 10.52 Å that are parallel in this order have a mean cosine of +0.17.", "In a classical Monte Carlo (UppASD) the cooled state orders at 45 K, against 89 K in mean field. Since that state isn't the collinear order that was calculated, neither of its temperatures is given as a value. Couplings from small turns may not hold so far from the calculated order, so they suggest only that turning some spins would lower it. Moments this small change their size as they turn, which the model leaves out, so the temperatures may be wrong by a factor of two or more.", "The response is on a k-mesh of 686 points, with a smearing of 0.1 eV.", "A metal's distant couplings converge slowly. In our test on 142 metals of up to 16 atoms, by the force theorem, a k-mesh 1.5 times as fine, with the couplings faded out by 36 Å, changed the mean-field temperature by a median 1%. It changed those stiffnesses and magnon speeds that we would give as values by a median 3%, and one in ten by over 14%, and it reversed the order's stability against small turns in 9 of the metals.", "The remaining notes are on the crystal's structure and ground state.", "DFT often gives a metal weak moments that the real one lacks, so this one's may not be real."]}, "run_times": {"this_property": ["r²SCAN single point (8 atoms, 108 k-points, spin-polarised, light settings): 19 s on 4 vCPUs (Intel Xeon).", "r²SCAN single point with exchange couplings (8 atoms, 686 k-points, spin-polarised): 19 min on 16 vCPUs (Intel Xeon).", "UppASD, classical Heisenberg Monte Carlo temperature scan with the model's ground state (3 spins and 1,794 couplings per cell, supercells of some thousands of spins): 3.2 min on 4 vCPUs (AMD EPYC).", "Together these used 5.4 vCPU-hours."]}}